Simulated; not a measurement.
{"material": "amorphous Hf₈₄Zr₁₆ oxide", "family": "amorphous high-κ oxides", "design": {"base": "Hf", "second": "Zr", "second_percent": 16, "third": null, "third_percent": 0, "fourth": null, "fourth_percent": 0, "nitrogen": 0}, "nominal_atomic_percent": {"Hf": 28.0, "O": 66.67, "Zr": 5.33}, "method": "One cell of this glass, which learned potentials quenched from the melt and DFT then relaxed. One cell's values scatter about the glass's. Springs kept the hot anions from pairing. So fast a quench leaves more disorder than a real glass has, and the composition may really crystallise or unmix. VASP then calculated the cells in r²SCAN+rVV10 at one k-point, without spin. A cell counts as relaxed if no force is over 0.15 eV/Å. A learned potential proposes how the ions follow a strain or a field, and directions in which it slides are pinned. That can leave one cell's modulus a fifth too high. The moduli are Voigt's averages, an upper bound. Neighbours are counted within 1.32 times the cation's usual distance to its three nearest anions, and their means are over the cations. The mean bond length averages each kind of bond's median. The formation energy is from the elements' crystals and molecules, whose runs had their own cutoff and k-meshes, with no correction. The electrons' responses are plain r²SCAN's. The spectrum is of independent electrons on a finer mesh, with the empty bands raised by HSE06's shift. Tauc's line is fitted where α is 30,000 to 200,000 per cm, and no gap is given where it ends well below the cells' lowest transitions. The index is at 633 nm, from ε∞ in a finite field, with that spectrum's dispersion.", "check_against_measurements": {"summary": "Against measurements on dense films and bulk glasses of oxides and oxynitrides, this method's mean error, and its root-mean-square error in a change, were: density 1% low and 5% (45 cases); Young's modulus 18% low and 21% (29 cases); index 1% high and 3% (34 cases); dielectric constant κ 3% low and 37% (76 cases); Tauc gap 13% low and 23% (31 cases, and 1 with no value). Over amorphous materials of all sorts, they were 1% high and 2% for 50 bond lengths, and 1% high and 13% for 53 coordination numbers. No formation energy or thermal conductivity was compared.", "properties": {"density": {"bar": "met", "least_change_taken_as_resolved": "12%"}, "Young's modulus": {"bar": "missed, with an error in a change of 21% (23% among films), against a bar of 11% and 64% for predicting no change", "least_change_taken_as_resolved": "26%"}, "refractive index": {"bar": "missed, with an error in a change of 4.1% among films, against a bar of 3.5% and 19% for predicting no change", "least_change_taken_as_resolved": "7%"}, "dielectric constant κ": {"bar": "missed, with an error in a change of 37% (45% among films), against a bar of 15% and 90% for predicting no change", "least_change_taken_as_resolved": "57%"}, "Tauc gap": {"bar": "missed, with an error in a change of 23%, against a bar of 9% and 39% for predicting no change", "least_change_taken_as_resolved": "26%"}, "mean bond length": {"bar": "missed, with an error in a change of 2.7% among films, against a bar of 2% and 22% for predicting no change", "least_change_taken_as_resolved": "4%"}, "mean coordination number": {"bar": "missed, with an error in a change of 13% (15% among films), against a bar of 10% and 69% for predicting no change", "least_change_taken_as_resolved": "17%"}}}, "atoms_in_the_cell": {"Hf": 28, "O": 68, "Zr": 6}, "density_g_per_cm3": 8.928, "youngs_modulus_gpa": 132.107, "mean_coordination": 6.559, "mean_bond_length_angstrom": 2.119, "formation_energy_ev_per_atom": -3.701, "static_dielectric_constant": 20.428, "refractive_index": 2.13, "tauc_gap_ev": 5.171, "bulk_modulus_gpa": 143.104, "shear_modulus_gpa": 49.069, "electronic_dielectric_constant": 4.4, "hse06_gap_between_levels_at_gamma_ev": 5.025, "failures": [], "structure_from_the_learned_potential": {"cubic_cell_side_angstrom": 10.745, "positions_angstrom": {"Hf": [[6.369, 6.901, 7.683], [2.429, 2.35, 7.588], [0.654, 1.943, 4.071], [0.962, 9.226, 4.166], [0.412, 10.479, 7.288], [5.911, 3.222, 6.762], [8.261, 5.652, 10.025], [2.373, 0.238, 9.962], [3.345, 10.193, 2.106], [3.847, 6.962, 3.662], [6.193, 7.46, 0.841], [8.563, 1.018, 5.765], [3.376, 5.12, 0.976], [7.987, 2.356, 9.344], [8.741, 3.308, 1.77], [0.522, 4.64, 10.053], [8.271, 5.414, 4.548], [0.468, 5.471, 2.351], [3.868, 0.841, 5.006], [5.844, 3.65, 3.252], [10.139, 3.624, 6.996], [8.486, 9.186, 8.715], [6.911, 0.244, 2.597], [3.184, 8.625, 7.567], [10.321, 0.286, 0.881], [9.034, 8.398, 1.903], [0.649, 7.918, 10.102], [3.17, 5.46, 8.39]], "O": [[10.501, 8.821, 8.33], [1.116, 4.446, 5.966], [6.57, 1.202, 6.08], [2.156, 6.146, 10.22], [2.362, 8.934, 9.417], [4.903, 0.204, 3.314], [10.318, 6.323, 9.57], [2.695, 8.634, 3.287], [6.026, 2.6, 8.823], [1.803, 6.925, 7.764], [9.14, 1.882, 0.196], [7.137, 8.839, 10.324], [1.625, 3.606, 3.512], [4.3, 6.871, 7.514], [9.756, 4.53, 3.367], [7.095, 6.659, 5.762], [4.212, 9.908, 6.164], [4.346, 1.628, 6.945], [4.591, 5.083, 3.991], [1.597, 10.138, 0.973], [6.448, 4.933, 7.647], [2.326, 0.203, 7.818], [7.075, 9.033, 6.901], [3.615, 0.928, 0.789], [4.11, 4.472, 9.9], [0.406, 0.495, 9.73], [6.265, 6.352, 9.911], [7.358, 4.783, 2.672], [1.505, 8.959, 6.193], [7.365, 2.171, 2.935], [7.274, 0.253, 8.99], [7.839, 10.419, 4.369], [6.953, 8.76, 2.422], [9.124, 10.695, 7.326], [2.277, 2.087, 5.496], [2.38, 6.014, 2.528], [4.691, 9.063, 0.971], [6.931, 3.941, 5.107], [4.723, 6.462, 1.751], [10.706, 0.106, 5.226], [9.495, 3.961, 8.98], [8.13, 6.793, 0.919], [1.464, 4.157, 8.358], [5.047, 9.009, 8.548], [2.715, 6.262, 5.23], [3.757, 4.033, 6.982], [0.402, 7.263, 4.257], [1.521, 4.187, 0.993], [8.206, 7.182, 8.517], [6.198, 1.149, 0.73], [5.241, 8.109, 4.397], [9.608, 5.477, 6.168], [2.767, 2.267, 9.578], [8.465, 10.455, 1.501], [9.782, 9.086, 10.699], [7.508, 3.821, 0.012], [0.427, 1.908, 7.396], [8.29, 2.602, 7.267], [4.589, 3.527, 1.56], [0.094, 7.199, 1.362], [4.626, 2.695, 4.641], [10.453, 9.633, 2.702], [2.194, 0.362, 3.693], [9.821, 4.725, 0.796], [8.546, 7.319, 3.736], [10.383, 1.825, 2.353], [4.54, 0.557, 9.258], [9.783, 2.558, 5.179]], "Zr": [[0.79, 6.457, 6.039], [2.953, 4.161, 4.913], [4.682, 2.47, 10.441], [5.744, 10.248, 10.424], [5.618, 10.729, 7.486], [7.099, 8.435, 4.753]]}}, "structure_relaxed_by_dft": {"cubic_cell_side_angstrom": 10.725, "positions_angstrom": {"Hf": [[6.356, 6.91, 7.652], [2.427, 2.341, 7.571], [0.658, 1.925, 4.063], [0.966, 9.21, 4.159], [0.398, 10.466, 7.302], [5.892, 3.223, 6.731], [8.233, 5.625, 10.0], [2.377, 0.249, 9.943], [3.346, 10.192, 2.117], [3.829, 6.959, 3.663], [6.184, 7.431, 0.855], [8.563, 1.02, 5.753], [3.355, 5.096, 0.993], [7.971, 2.329, 9.315], [8.727, 3.289, 1.766], [0.5, 4.601, 10.037], [8.257, 5.416, 4.526], [0.447, 5.477, 2.352], [3.875, 0.848, 5.01], [5.834, 3.654, 3.258], [10.125, 3.631, 6.97], [8.487, 9.169, 8.746], [6.901, 0.241, 2.571], [3.182, 8.62, 7.567], [10.305, 0.284, 0.857], [9.025, 8.385, 1.88], [0.664, 7.856, 10.025], [3.161, 5.441, 8.386]], "O": [[10.485, 8.775, 8.3], [1.119, 4.463, 5.963], [6.552, 1.203, 6.051], [2.137, 6.114, 10.21], [2.384, 8.922, 9.436], [4.898, 0.224, 3.306], [10.279, 6.282, 9.533], [2.665, 8.601, 3.226], [6.016, 2.579, 8.771], [1.793, 6.93, 7.805], [9.153, 1.884, 0.176], [7.122, 8.826, 10.337], [1.63, 3.577, 3.509], [4.29, 6.866, 7.535], [9.73, 4.495, 3.351], [7.075, 6.652, 5.73], [4.194, 9.886, 6.162], [4.334, 1.622, 6.93], [4.594, 5.09, 4.004], [1.591, 10.233, 0.999], [6.427, 4.936, 7.628], [2.327, 0.186, 7.8], [7.036, 9.015, 6.878], [3.672, 0.903, 0.763], [4.105, 4.462, 9.891], [0.391, 0.455, 9.645], [6.242, 6.341, 9.908], [7.334, 4.799, 2.66], [1.48, 8.911, 6.188], [7.344, 2.174, 2.923], [7.26, 0.242, 8.983], [7.827, 10.423, 4.35], [6.949, 8.751, 2.431], [9.095, 10.667, 7.324], [2.274, 2.087, 5.491], [2.369, 5.953, 2.573], [4.684, 9.042, 1.004], [6.938, 3.932, 5.093], [4.682, 6.456, 1.753], [10.678, 0.11, 5.227], [9.464, 3.937, 8.962], [8.121, 6.776, 0.915], [1.46, 4.139, 8.339], [5.051, 8.996, 8.557], [2.719, 6.283, 5.258], [3.747, 4.022, 6.975], [0.402, 7.236, 4.229], [1.495, 4.172, 1.001], [8.175, 7.183, 8.519], [6.222, 1.148, 0.703], [5.223, 8.122, 4.376], [9.592, 5.478, 6.147], [2.763, 2.267, 9.566], [8.463, 10.433, 1.49], [9.774, 9.061, 10.654], [7.469, 3.786, 0.006], [0.425, 1.906, 7.374], [8.279, 2.586, 7.244], [4.576, 3.516, 1.571], [0.12, 7.192, 1.326], [4.626, 2.709, 4.657], [10.453, 9.604, 2.682], [2.195, 0.343, 3.712], [9.778, 4.723, 0.79], [8.554, 7.314, 3.715], [10.355, 1.812, 2.351], [4.526, 0.563, 9.219], [9.78, 2.567, 5.167]], "Zr": [[0.784, 6.489, 6.041], [2.939, 4.17, 4.909], [4.704, 2.473, 10.419], [5.694, 10.211, 10.395], [5.63, 10.72, 7.469], [7.091, 8.434, 4.727]]}}, "run_times": ["melt and quench on the learned potential PET-MAD-S 1.6 (with VASP's single points, to correct its pressure), 6 runs (99 to 102 atoms): 6,706 to 7,341 s each on 4 vCPUs (AMD EPYC).", "r²SCAN+rVV10 relaxation in VASP, 6 runs (99 to 102 atoms): 318 to 1,533 s each on 16 vCPUs (AMD EPYC).", "r²SCAN response to a field in VASP, 4 runs (99 to 102 atoms): 930 to 1,986 s each on 16 vCPUs (AMD EPYC, Intel Xeon).", "r²SCAN+rVV10 force constants in VASP, 4 runs (99 to 102 atoms): 448 to 720 s each on 16 vCPUs (AMD EPYC).", "r²SCAN+rVV10 elastic constants in VASP, 6 runs (99 to 102 atoms): 886 to 2,136 s each on 16 vCPUs (AMD EPYC, Intel Xeon).", "HSE06 levels in VASP, 4 runs (99 to 102 atoms): 185 to 259 s each on 16 vCPUs (AMD EPYC).", "r²SCAN optical spectrum in VASP, 4 runs (99 to 102 atoms): 508 to 580 s each on 16 vCPUs (AMD EPYC, Intel Xeon)."]}